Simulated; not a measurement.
{"formula": "Ba2Fe2N3", "space_group": "Cmce", "property": "altermagnetism and spin splitting", "method": {"name": "r²SCAN", "program": "dft", "known_error": "Its classing of a given order agreed with a second analysis for all 137 antiferromagnets in our tests, so it is as sure as the calculated order and structure."}, "notes": ["The remaining notes are on the crystal's structure and ground state.", "r²SCAN can give a metal moments that are too large, or that the real one lacks, and can choose the wrong order."], "caution": "The crystal's structure or ground state is in some doubt; see the notes after the results.", "structure": {"cell": {"a": 8.535, "b": 10.407, "c": 5.754}, "sites": [["Ba", "8e", 0.25, 0.1175, 0.25], ["Fe", "8f", 0, 0.1526, 0.8394], ["N", "4a", 0, 0, 0], ["N", "8f", 0, 0.2151, 0.5476]], "relaxed_in": "r²SCAN", "starting_structure": "a calculated one from the Alexandria database"}, "values": {"is_altermagnet": false, "best_other_order_less_best_altermagnet_meV_per_magnetic_atom": -101}, "ground_state": {"method": "r²SCAN", "program": "dft", "energy_above_hull_meV_per_atom": 0, "magnetic_order": "antiferromagnetic"}, "notes_on_the_results": {"notes": ["In the calculated order, spins are opposed in all of the Fe–Fe pairs at 3.52 Å and in all at 3.67 Å. The real crystal's pattern can be another.", "It isn't an altermagnet, since a translation takes one spin's atoms to the other's, which makes the two spins' bands the same at every k-point. Of the orders that were searched, the best altermagnet lies 101 meV per Fe higher. That compares the best order of each sort on the structure and k-points of the search's rougher runs, and so leaves out what each gains by relaxing.", "The remaining notes are on the crystal's structure and ground state.", "The crystal's relaxation moved far from the starting structure.", "The crystal's relaxation began in space group P2_1/c with 14 atoms in the primitive cell, and ended within 0.03 Å of the higher symmetry of space group Cmce.", "Without a U, r²SCAN may turn an insulating nitride with moments into a metal: in our tests HSE06 opened a gap of over 0.3 eV in 12 of 40 such metals."]}}